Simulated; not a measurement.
{"formula": "Bi2O2(SeO3)", "space_group": "Aem2", "property": "the electronic and static permittivities, Born charges and optical vibrations at Γ", "method": {"name": "the dielectric response, starting from the crystal as relaxed in r²SCAN+D4", "program": "our DFT code", "run_in": "r²SCAN+D4", "as_run": ["Our DFT code calculated the response to a field by perturbation theory in r²SCAN, and the vibrations at Γ from displacements in r²SCAN+D4, for the relaxed crystal."], "by_quantity": ["birefringence: r²SCAN, of the electrons alone, at long wavelengths; in size", "electronic permittivity: r²SCAN", "refractive index: r²SCAN, of the electrons alone, at long wavelengths"], "in_general": "Perturbation theory gives the electronic permittivity and, except in most magnets, the Born charges. Where it can't take the ground state's functional, another stands in. Harmonic vibrations give the ions' part. Against measurements, r²SCAN's electronic permittivity was typically 5% off (HSE06's 2%), at worst 31% high or 66% low, and the top frequency 3%. Across 120 crystals, r²SCAN's static permittivity was typically 4% off below 20, and 21% above. Our DFT code gives the electrons' response and force constants. A repeat uses VASP. Our own scripts take slopes where runs give only forces or Berry phases, impose symmetry and sum rules, find the modes, and apply Gonze and Lee's formulas."}, "notes": ["Our DFT code calculated the response to a field by perturbation theory in r²SCAN, and the vibrations at Γ from displacements in r²SCAN+D4, for the relaxed crystal."], "caution": "Some of these results are doubtful; see the notes after them.", "structure": {"cell": {"a": 11.376, "b": 16.286, "c": 5.484}, "sites": [["Bi", "4c", 0.1197, 0.25, 0], ["Bi", "4c", 0.3778, 0.25, 0.4668], ["Bi", "8d", 0.1105, 0.0851, 0.4624], ["Se", "8d", 0.3594, 0.0859, 0.9527], ["O", "4a", 0, 0, 0.2491], ["O", "4c", 0.2043, 0.25, 0.3605], ["O", "8d", 0.0119, 0.1621, 0.1916], ["O", "8d", 0.2312, 0.0549, 0.0806], ["O", "8d", 0.3018, 0.1563, 0.751], ["O", "8d", 0.4213, 0.1465, 0.1704]], "relaxed_in": "r²SCAN+D4", "starting_structure": "a measured one from the Crystallography Open Database"}, "values": {"electronic_permittivity": "4.73 (in r²SCAN)", "static_permittivity": null, "refractive_index": "2.175 (in r²SCAN)", "birefringence": "0.124 (in r²SCAN)", "lowest_optical_vibration_at_Γ_in_cm⁻¹": 18, "highest_vibration_at_Γ_without_the_longitudinal_shift_in_cm⁻¹": 818, "highest_vibration_at_Γ_with_the_longitudinal_shift_in_cm⁻¹": 821}, "notes_on_the_results": {"notes": ["Electronic permittivity ε∞, with the ions held: 4.47 along a, 4.72 along b and 5.01 along c, with a mean of 4.73. Well below the gap and above the vibrations, the mean gives a refractive index of 2.175, and the birefringence is 0.124. Light that passes straight through the layers has indices of 2.172 and 2.239, which differ by 0.067.", "Born charges in e, as means over directions, with their range over an element's sites: Bi +4.00 to +4.60, Se +2.97, O −2.70 to −2.14.", "The static permittivity is too unsure to count as a result. A polar vibration, at 18 cm⁻¹, is too near zero to tell whether the crystal would distort, since for such a vibration a real frequency under 20 cm⁻¹ can't be told from an imaginary one. As calculated, the static permittivity would be 13.6 along a, 143 along b and 31.0 along c, with a mean of 62.4. The polar vibrations' mean frequency, weighted by what each adds and taken over inverse squares, is only roughly 21 cm⁻¹.", "Optical vibrations at Γ, without the longitudinal shift, run from 18 to 818 cm⁻¹, and number 93. The lowest one's kinetic energy is 64% Bi and 27% O, and the highest one's 90% O and 10% Se. With the field that a long polar wave brings, the highest frequency in any direction is 821 cm⁻¹."], "on_the_method": {"caveats": ["The static permittivity is too unsure to count as a result. A polar vibration, at 18 cm⁻¹, is too near zero to tell whether the crystal would distort, since for such a vibration a real frequency under 20 cm⁻¹ can't be told from an imaginary one."]}}, "run_times": {"this_calculation": ["Our DFT code, r²SCAN+D4 finite-difference Γ-point phonons with their ground state (32 atoms, 24 k-points): 5.9 min on 16 vCPUs (AMD EPYC).", "Our DFT code, r²SCAN DFPT permittivity and Born charges with their ground state (32 atoms, 24 k-points, further k-points of its own for the field's response): 66 s on 16 vCPUs (Intel Xeon).", "Together these used 1.9 vCPU-hours."]}}